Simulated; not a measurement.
{"formula": "LaPdIn5", "space_group": "P4/mmm", "property": "surface energy and work function", "of": {"face": "(1 0 0)", "termination": "half a plane of In, with LaPdIn2 at 2.38 Å beneath it as cut"}, "method": {"name": "r²SCAN on a slab", "program": "dft", "known_error": "In our r²SCAN tests, work functions were 0.2 eV too low on average and up to 0.7 (37 faces of 16 crystals), and five elements' mean surface energies within 21% of measurement; compounds' are untested."}, "notes": ["The surface stress is rough: in our test on one face of a metal, it went from 0.8 to 1.9 N/m with the mesh and the thickness.", "The cut leaves half of one plane on each side, and a face that ends in a whole plane can have very different values.", "The cut breaks 22.0 In–In (3.33 to 3.37 Å), 11.0 La–In (3.33 to 3.37 Å) and 5.5 Pd–In (2.81 Å) bonds per nm², for the two new faces together.", "The slab is bare and stoichiometric. A learned potential (PET-OMat) chose its cut and starting positions, from which r²SCAN relaxed it. A reconstruction may have been missed, and no other thickness was tried."], "structure": {"cell": {"a": 4.759, "c": 7.636}, "sites": [["La", "1a", 0, 0, 0], ["Pd", "1b", 0, 0, 0.5], ["In", "1c", 0.5, 0.5, 0], ["In", "4i", 0, 0.5, 0.3044]], "relaxed_in": "r²SCAN", "starting_structure": "a calculated one from the Alexandria database", "slab": {"atoms": 42, "thickness_A": 14.3, "surface_cell": {"a": 4.76, "b": 15.27, "gamma": 90.0}}}, "values": {"surface_energy_J_per_m2": 0.82, "work_function_eV": 4.21, "tensile_surface_stress_averaged_over_directions_N_per_m": 0.8, "outer_atoms_move_out_from_slab_middle_A": {"In": {"least": -0.12, "greatest": 0.03}}}, "ground_state": {"method": "r²SCAN", "program": "dft", "energy_above_hull_meV_per_atom": 0, "magnetic_order": "none"}, "notes_on_the_results": {"notes": ["Another cut of this face gives 0.77 J/m², as the mean of its two sides."]}, "run_times": {"this_property": ["The learned potential PET-OMat, first guess at the structure, which DFT may not use (7 atoms): 9 s on 4 vCPUs (Intel Xeon).", "The learned potential PET-OMat, screening and relaxations of candidate slabs, 3 runs (at most 112 atoms): from 27 s (1 face) to 3.7 min (13 faces) on 16 vCPUs, summing to 4.8 min.", "r²SCAN relaxation in a fixed cell, 5 runs (cell with vacuum): from 22 s (14 atoms, 64 k-points, 4 steps) to 79 s (35 atoms, 24 k-points, 5 steps) on 16 vCPUs, summing to 4.5 min.", "r²SCAN single point, 6 runs: from 22 s (14 atoms, 9×9×9 k-mesh) to 2.7 min (42 atoms, 48 k-points, cell with vacuum) on 16 vCPUs (Intel Xeon), summing to 7.6 min.", "r²SCAN single point, 4 runs: from 44 s (7 atoms, 1,296 k-points) to 3.2 min (7 atoms, 1,404 k-points) on 4 vCPUs (Intel Xeon), summing to 6.1 min.", "Together these used 4.9 vCPU-hours.", "These runs were for 5 cuts of its faces together."]}}